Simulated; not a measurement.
{"formula": "TlPb4Sb3O13", "space_group": "R3m", "property": "electric field gradients and quadrupole couplings", "method": {"name": "r²SCAN", "program": "dft", "known_error": "In our tests on 74 crystals, 83 quadrupole couplings of various elements lay typically 10% from the measured ones, and within 25% four times in five, though small ones can be far off."}, "notes": ["The gradients are for atoms at rest. Vzz is the tensor's principal value of largest size. A coupling is the size of eQVzz/h, for the isotope's tabulated quadrupole moment Q (Stone, IAEA, INDC(NDS)-0833, 2021). A site's number counts its element's sites in the structure's order.", "Spin–orbit coupling is left out, which can move the gradients at and beside Tl, Pb and Sb. In our tests it moved some heavy elements' by next to nothing, and Bi's in Bi₂Se₃ by over half.", "We haven't compared a gradient at Tl, Pb1 and Pb2 with measurement, so the known error doesn't cover it.", "The remaining notes are on the crystal's structure and ground state.", "The gap in r²SCAN is typically 20 to 30% too narrow, by our tests.", "With spin–orbit coupling a gap in r²SCAN is usually too narrow, so it needn't be nearer the real one than the gap without."], "structure": {"cell": {"a": 7.558, "c": 18.533}, "sites": [["Tl", "3a", 0, 0, -0.0001], ["Pb", "3a", 0, 0, 0.4975], ["Pb", "9b", 0.1677, 0.8323, 0.3343], ["Sb", "9b", 0.1663, 0.8337, 0.8337], ["O", "3a", 0, 0, 0.6197], ["O", "9b", 0.1311, 0.8689, 0.1819], ["O", "9b", 0.147, 0.853, 0.9381], ["O", "9b", 0.1839, 0.8161, 0.7283], ["O", "9b", 0.203, 0.797, 0.4858]], "relaxed_in": "r²SCAN", "starting_structure": "a guess, made by putting other elements into another crystal's structure, and relaxing or resizing it with learned potentials"}, "values": {"sites": {"Tl": {"Vzz_1e21_V_per_m2": 8.58, "asymmetry": 0.0}, "Pb1": {"Vzz_1e21_V_per_m2": -29.9, "asymmetry": 0.0}, "Pb2": {"Vzz_1e21_V_per_m2": 15.8, "asymmetry": 0.71}, "Sb": {"Vzz_1e21_V_per_m2": -11.8, "asymmetry": 0.03, "Vzz_axis": "towards a neighbouring O", "isotope": "121Sb", "quadrupole_coupling_size_MHz": 154, "highest_NQR_line_MHz": 46.3}, "O1": {"Vzz_1e21_V_per_m2": 0.95, "asymmetry": 0.0, "isotope": "17O", "quadrupole_coupling_size_MHz": 0.588, "highest_NQR_line_MHz": 0.176}, "O2": {"Vzz_1e21_V_per_m2": 10.0, "asymmetry": 0.66, "isotope": "17O", "quadrupole_coupling_size_MHz": 6.21, "highest_NQR_line_MHz": 1.74}, "O3": {"Vzz_1e21_V_per_m2": 8.56, "asymmetry": 0.55, "isotope": "17O", "quadrupole_coupling_size_MHz": 5.3, "highest_NQR_line_MHz": 1.51}, "O4": {"Vzz_1e21_V_per_m2": 8.07, "asymmetry": 0.79, "isotope": "17O", "quadrupole_coupling_size_MHz": 4.99, "highest_NQR_line_MHz": 1.37}, "O5": {"Vzz_1e21_V_per_m2": 10.3, "asymmetry": 0.56, "isotope": "17O", "quadrupole_coupling_size_MHz": 6.37, "highest_NQR_line_MHz": 1.81}}}, "ground_state": {"method": "r²SCAN", "program": "dft", "energy_above_hull_meV_per_atom": 0, "magnetic_order": "none"}, "notes_on_the_results": {"notes": ["Among the atoms of Sb, Vzz lies along 3 different directions.", "By Löwdin's projections, Sb's p orbital along the axis of Vzz holds 0.60 electrons, and the two across it 0.58 each on average. These counts move charge from anions to cations, so they compare only between sites with like neighbours, and to about 0.03 electron. In our tests an imbalance of under 0.2 electron followed the gradient poorly."]}, "run_times": {"this_property": ["r²SCAN single point with electric field gradients (21 atoms, 5×5×5 k-mesh): 44 s on 4 vCPUs (Intel Xeon).", "r²SCAN single point (21 atoms, 5×5×5 k-mesh): 49 s on 4 vCPUs (Intel Xeon).", "Together these used 6.2 vCPU-minutes."]}}